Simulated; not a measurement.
{"formula": "La2Rh3PdP4", "space_group": "P-4m2", "property": "magnetic ground state among collinear orders", "method": {"name": "r²SCAN", "program": "dft", "known_error": "On metals with no moment on V to Ni or in an f shell in our tests, it told rightly whether a magnet has a net moment or is an antiferromagnet in 4 of 7, gave moments to 7 of 18 that have no magnetic order, and made weak magnets' moments several times too large. Its competing phases and elements may have used any of our builds. Put on one zero, their energies agreed within 0.13 meV per atom in nine of ten, but about one magnetic run in fifty ended in another state."}, "notes": ["The moments are spins alone, and a site's is that within a sphere whose radius is about 0.4 of its atom's shortest bond.", "A label such as Rh1 counts that element's sites, in the structure's order.", "The polarisation is averaged over about 0.1 eV."], "caution": "Some of these results are doubtful; see the notes after them.", "structure": {"cell": {"a": 4.252, "c": 9.529}, "sites": [["La", "2g", 0, 0.5, 0.2573], ["Rh", "1a", 0, 0, 0], ["Rh", "2g", 0, 0.5, 0.6074], ["Pd", "1b", 0.5, 0.5, 0], ["P", "1c", 0.5, 0.5, 0.5], ["P", "1d", 0, 0, 0.5], ["P", "2g", 0, 0.5, 0.8617]], "relaxed_in": "r²SCAN", "starting_structure": "a calculated one from the Alexandria database"}, "values": {"magnetic_order": "ferromagnetic", "kind_of_order_is_decided_in_this_method": false, "net_moment_μB_per_formula_unit": 0.19, "magnetisation_T": 0.013, "site_moments_μB": {"Rh1": 0.13, "Pd": 0.04}, "spin_polarisation_at_fermi_level_percent": 1, "list_of_orders": [{"order": "parallel spins", "energy_meV_per_magnetic_atom": 0}, {"order": "no moments", "energy_meV_per_magnetic_atom": 4.4}]}, "ground_state": {"method": "r²SCAN", "program": "dft", "energy_above_hull_meV_per_atom": 21}, "notes_on_the_results": {"notes": ["By their coarse meshes of k-points, the list's energies can be several meV off.", "The magnetic order is undecided, since the lowest states are too close to rank with confidence. The values are for one of them. DFT often gives a metal weak moments that the real one lacks, so this one's may not be real.", "No state is clearly lower than this one, of those found from seven collinear starts. The list's distances and energies, per magnetic atom, are from rougher runs with fewer k-points, on the structure relaxed from parallel spins. With the full k-points, and relaxed only where that promised a gain, the best other state lies 1.8 meV per magnetic atom higher. One rougher run, whose opposed spins are slight within the atomic spheres, ended 0.1 meV per magnetic atom below parallel spins, and isn't counted among the other states. The atoms that count as magnetic here are 1/3 of the Rh."]}}